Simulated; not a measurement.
{"property": "hyperfine couplings of a paramagnetic defect, as ESR and ENDOR would see them", "host": "α-Al₂O₃", "formula": "Al2O3", "defect": "C on a site of Al next to Ca on a site of Al", "symbol": "C_Al–Ca_Al", "charge": -3, "spin_S": "1/2", "method": "Every coupling is calculated by DFT, and not measured, in the plane-wave PAW program VASP 6.6.1 (a patched build), with the tensors as in Szász, Hornos, Marsman and Gali (Phys. Rev. B 88, 075202). Each is under its method's name: the screened hybrid HSE06; DD-PBE0, an unscreened hybrid with a share of 1/ε∞ = 0.322 of exact exchange (with ε∞ from r²SCAN in our DFT code); the meta-GGA r²SCAN; or the GGA PBEsol. With less exact exchange a trapped carrier tends to spread further. The cell has 190 sites, on r²SCAN's lattice from our DFT code, with the Γ point alone, a cutoff of 400 eV and the PAW files Al_GW, C, Ca_sv_GW and O. The starting structure and the spin came from an earlier search over sites, shapes and spins, in r²SCAN and HSE06 in our DFT code. HSE06 relaxed it at that spin, aiming at forces under 0.05 eV/Å. Each method was then made self-consistent at that one structure and spin, from HSE06's orbitals. The contact term includes VASP's perturbative term for the core's polarisation at C and O, which VASP finds with a GGA's potential in every method. It leaves out the frozen core's polarisation at Al and Ca. The calculation is scalar-relativistic, with no spin–orbit coupling, and so has no g shift and no orbital term. It has no vibrations either. Nuclear spins, moments and abundances are from EasySpin's table, after Stone (IAEA INDC(NDS)-0658 and 0650).", "lab_check": "For nuclei other than transition-metal guests' own, the method passed its check against 73 measured couplings of 45 centres: HSE06's median error in a coupling's size was 7%, with 65 within 30%. DD-PBE0's was 7%, r²SCAN's 10% and PBEsol's 19%. HSE06's median error in 16 measured quadrupole couplings' sizes was 8%, and 58 of 71 centres had the point group of their source's model. Signs weren't checked, and many of the measured values were read from abstracts or from others' tables. Another 8 measured centres have no finished calculation.", "known_error": "In tests in HSE06 on a few centres, the largest coupling of the atom with the most spin changed by up to 7% in a cell twice as large (5 centres, in SiC, AlN, Si₃N₄ and HfO₂), by up to 3% with a higher cutoff and finer grids (9 centres), and by under 1% when relaxed further (10). In the first two of those tests, weaker couplings changed by up to 11% and 6%. All of those were at the Γ point. For five more centres in smaller cells of InGaZnO₄, In₂O₃ and ZnO, three of them at a mean-value point, the higher cutoff and finer grids changed none by over 4%. In narrower gaps the spin reaches further, and the errors are larger: for Se⁺ in Si, in PBEsol, 512 sites on a mesh changed the nearest Si's coupling by about 20%, and a weaker one by over a factor of two. Each PAW file was tested on a few small radicals or free ions, against all-electron X2C in PySCF in the same functional, with the coupling's operator by our own code. Each isotope below has VASP's error in a for the worst test with s-like spin, and for the worst with pure p or d spin, whose a comes from polarisation alone, where there was such a test. Those errors are percentages of the all-electron HSE06 value, and a positive one lies on the side away from zero. With p or d spin, much of r²SCAN's and PBEsol's difference from HSE06 in a is this error in the core's treatment, so b and the atoms' spins compare the functionals more fairly. The field gradients weren't tested in that way. Quadrupole couplings of B, Zn, Ga, Ge and In may be somewhat off. Searching 61 defects again, with three times the random moves, found a lower state at 7 of their 183 stable charges (4%).", "definitions": "Couplings are for H = S·A·I, with the state's whole spin S, and include the sign of the isotope's magnetic moment. The isotropic part a is the contact term. The axial part b is half of the dipolar principal value of largest size, so an axial tensor has a + 2b along its axis and a − b across it. At g = 2, 28.0 MHz splits a line by 1 mT. Vzz is the electric field gradient's principal value of largest size, and η is |Vxx − Vyy|/|Vzz|. In the methods other than HSE06, b and Vzz are from the principal values whose axes lie nearest to HSE06's. An atom's spin is the net spin, in electrons, of all the space that is nearer to it than to any other atom, so a vacancy's is shared among its neighbours. The parts by angular momentum are those within its PAW sphere, which misses much of a diffuse orbital and can take in some of a neighbour's. Places are in Å from the defect's middle. They and the axes are in the Cartesian frame of the primitive cell below. A small v is a vacancy.", "notes": ["The quadrupole coupling of Al may be somewhat too small, through its PAW file."], "structure_in_HSE06": {"in_words": "One Ca lies 0.39 Å from a 6-fold site of Al, with 6 O at 2.06 to 2.40 Å and 1 C at 2.75 Å. One C lies between the sites, with 2 O at 1.41 to 1.46 Å, 1 Al at 2.04 Å and 1 Ca at 2.75 Å. A 6-fold site of Al is empty, 2.93 Å from the Ca and 1.33 Å from the C. Those two atoms are 2.75 Å apart.", "atoms_as_element_x_y_z_spin": ["Ca -0.12 1.78 -0.45 0.00", "C 0.24 -0.95 -0.41 0.74", "O 1.09 0.10 -0.01 0.06", "O 0.75 -2.26 -0.05 0.05", "Al -0.08 -0.83 -2.42 0.01", "O -2.12 1.79 0.07 0.00", "O -0.88 0.52 2.24 0.00", "O -0.89 -2.16 2.30 0.00", "O 0.74 3.63 0.06 0.00", "O 1.47 -0.86 2.34 0.00", "O -2.11 -0.69 0.00 0.06", "O -1.02 0.66 -2.24 0.00", "O 1.43 1.85 -2.20 0.00", "O 1.76 -0.96 -2.25 0.03", "O -0.84 3.24 -2.21 0.00", "Al -0.11 -0.83 3.29 0.00", "Al 2.43 -2.23 -0.89 0.01", "O -1.09 -2.31 -2.17 0.00"]}, "spin_on_all_atoms_by_element": {"HSE06": {"Al": 0.04, "C": 0.74, "Ca": 0.0, "O": 0.22}, "DD-PBE0": {"Al": 0.04, "C": 0.74, "Ca": 0.0, "O": 0.22}, "r²SCAN": {"Al": 0.04, "C": 0.74, "Ca": 0.0, "O": 0.23}, "PBEsol": {"Al": 0.05, "C": 0.69, "Ca": 0.0, "O": 0.25}}, "isotopes": {"¹³C": {"I": "1/2", "γ/2π_MHz/T": 10.708, "natural_abundance_percent": 1.07, "tests_on_radicals": {"with s-like spin": {"all_electron_a_in_HSE06_MHz": 288, "VASP's_error_percent": {"HSE06": 1, "r²SCAN": 9, "PBEsol": 5}}, "with pure p spin": {"all_electron_a_in_HSE06_MHz": 83.2, "VASP's_error_percent": {"HSE06": 5, "r²SCAN": 40, "PBEsol": 19}}, "VASP's_error_in_b_in_HSE06_percent": 3}}, "⁴³Ca": {"I": "7/2", "γ/2π_MHz/T": -2.869, "Q_barn": -0.0408, "natural_abundance_percent": 0.135, "tests_on_radicals": {"with s-like spin": {"all_electron_a_in_HSE06_MHz": -299, "VASP's_error_percent": {"HSE06": 2, "r²SCAN": 3, "PBEsol": 3}}, "VASP's_error_in_b_in_HSE06_percent": -3}}, "¹⁷O": {"I": "5/2", "γ/2π_MHz/T": -5.774, "Q_barn": -0.0256, "natural_abundance_percent": 0.038, "tests_on_radicals": {"with s-like spin": {"all_electron_a_in_HSE06_MHz": -275, "VASP's_error_percent": {"HSE06": 3, "r²SCAN": 15, "PBEsol": 6}}, "with pure p spin": {"all_electron_a_in_HSE06_MHz": -58.8, "VASP's_error_percent": {"HSE06": 5, "r²SCAN": 69, "PBEsol": 19}}, "VASP's_error_in_b_in_HSE06_percent": 2}}, "²⁷Al": {"I": "5/2", "γ/2π_MHz/T": 11.103, "Q_barn": 0.1466, "natural_abundance_percent": 100.0, "tests_on_radicals": {"with s-like spin": {"all_electron_a_in_HSE06_MHz": 640, "VASP's_error_percent": {"HSE06": -1, "r²SCAN": -5, "PBEsol": 0}}, "with pure p spin": {"all_electron_a_in_HSE06_MHz": -118, "VASP's_error_percent": {"HSE06": 4, "r²SCAN": 11, "PBEsol": -4}}, "VASP's_error_in_b_in_HSE06_percent": 0}}}, "about_the_shells": "No symmetry was imposed on the runs. The approximate point group has those of the crystal's operations that keep the nearby atoms within 0.07 Å (0.2 Å in a flexible network, if its bonds match), and the main spins and their couplings within 15%, in HSE06 or on a mesh if one was run. Spins and tensors are averaged over it, since the supercell and its k-point often have less symmetry than the defect. Where they split like nuclei by more than that, the group found is too low. A shell is the nuclei of one element that lie about as far from the defect's middle and whose principal values match within about 5% of the largest, by symmetry or by chance. Its values are their mean, and its place, neighbours and axis are those of one of them. Only the defect's own atoms, those with the most spin and the most strongly coupled are given, and none that lies nearly as close to the defect's image in the next cell. The values are for one frozen structure, whose spin can be gathered on fewer atoms than ESR finds. A real centre that hops or tunnels between like distortions shows their average, and one on another of the host's sites may differ.", "approximate_point_group": "C1", "shells": [{"nucleus": "¹³C", "count": 1, "role": "the defect's own and the one with the most spin in HSE06", "place_Å": "0.24 -0.95 -0.41", "neighbours": "2 O at 1.41 to 1.46 Å, 1 Al at 2.04 Å and 1 Ca at 2.75 Å", "spin_on_each_atom": {"HSE06": 0.737, "DD-PBE0": 0.745, "r²SCAN": 0.736, "PBEsol": 0.694}, "spin_in_its_sphere_in_HSE06": {"s": 0.055, "p": 0.426}, "isotropic_a_MHz": {"HSE06": 311, "DD-PBE0": 322, "r²SCAN": 376, "PBEsol": 261}, "core's_part_of_a_in_HSE06_MHz": -90.2, "axial_b_MHz": {"HSE06": 84.0, "DD-PBE0": 84.8, "r²SCAN": 87.0, "PBEsol": 77.8}, "principal_values_in_HSE06_MHz": [479, 228, 225], "axis_of_b_in_HSE06": "-0.68 0.07 0.73"}, {"nucleus": "⁴³Ca", "count": 1, "role": "the defect's own", "place_Å": "-0.12 1.78 -0.45", "from_the_nearest_atom_with_the_most_spin_Å": 2.75, "neighbours": "6 O at 2.06 to 2.40 Å and 1 C at 2.75 Å", "spin_on_each_atom": {"HSE06": 0.001, "DD-PBE0": 0.001, "r²SCAN": 0.002, "PBEsol": 0.003}, "spin_in_its_sphere_in_HSE06": {"d": 0.001}, "isotropic_a_MHz": {"HSE06": 0.59, "DD-PBE0": 0.64, "r²SCAN": 0.63, "PBEsol": 0.43}, "axial_b_MHz": {"HSE06": -0.13, "DD-PBE0": -0.13, "r²SCAN": -0.12, "PBEsol": -0.12}, "principal_values_in_HSE06_MHz": [0.82, 0.64, 0.33], "axis_of_b_in_HSE06": "-0.08 1.00 0.01", "quadrupole_coupling_eQVzz/h_MHz": {"HSE06": -5.15, "DD-PBE0": -5.17, "r²SCAN": -5.15, "PBEsol": -5.09}, "η_in_HSE06": 0.31}, {"nucleus": "¹⁷O", "count": 1, "place_Å": "-2.11 -0.69 0.00", "from_the_nearest_atom_with_the_most_spin_Å": 2.4, "neighbours": "3 Al at 1.75 to 1.83 Å", "spin_on_each_atom": {"HSE06": 0.062, "DD-PBE0": 0.06, "r²SCAN": 0.064, "PBEsol": 0.073}, "spin_in_its_sphere_in_HSE06": {"s": 0.006, "p": 0.046}, "isotropic_a_MHz": {"HSE06": -53.1, "DD-PBE0": -53.6, "r²SCAN": -56.2, "PBEsol": -53.2}, "core's_part_of_a_in_HSE06_MHz": 7.29, "axial_b_MHz": {"HSE06": -10.1, "DD-PBE0": -9.83, "r²SCAN": -10.7, "PBEsol": -11.4}, "principal_values_in_HSE06_MHz": [-73.2, -43.1, -43.0], "axis_of_b_in_HSE06": "0.99 -0.10 -0.02", "quadrupole_coupling_eQVzz/h_MHz": {"HSE06": 3.46, "DD-PBE0": 3.53, "r²SCAN": 3.35, "PBEsol": 3.05}, "η_in_HSE06": 0.58}, {"nucleus": "²⁷Al", "count": 1, "place_Å": "2.39 0.53 -1.35", "from_the_nearest_atom_with_the_most_spin_Å": 2.78, "neighbours": "6 O at 1.81 to 2.04 Å", "spin_on_each_atom": {"HSE06": 0.011, "DD-PBE0": 0.01, "r²SCAN": 0.011, "PBEsol": 0.013}, "spin_in_its_sphere_in_HSE06": {"s": 0.004, "p": 0.006, "d": 0.002}, "isotropic_a_MHz": {"HSE06": 40.1, "DD-PBE0": 38.2, "r²SCAN": 42.2, "PBEsol": 49.4}, "axial_b_MHz": {"HSE06": 2.91, "DD-PBE0": 2.85, "r²SCAN": 2.95, "PBEsol": 3.16}, "principal_values_in_HSE06_MHz": [45.9, 37.5, 36.9], "axis_of_b_in_HSE06": "-0.67 -0.24 0.70", "quadrupole_coupling_eQVzz/h_MHz": {"HSE06": -3.31, "DD-PBE0": -3.33, "r²SCAN": -3.26, "PBEsol": -3.2}, "η_in_HSE06": 0.77}, {"nucleus": "¹⁷O", "count": 1, "place_Å": "1.09 0.10 -0.01", "from_the_nearest_atom_with_the_most_spin_Å": 1.41, "neighbours": "1 C at 1.41 Å, 2 Al at 1.85 to 1.92 Å and 1 Ca at 2.12 Å", "spin_on_each_atom": {"HSE06": 0.061, "DD-PBE0": 0.06, "r²SCAN": 0.061, "PBEsol": 0.066}, "spin_in_its_sphere_in_HSE06": {"s": 0.002, "p": 0.033}, "isotropic_a_MHz": {"HSE06": -16.5, "DD-PBE0": -17.0, "r²SCAN": -26.2, "PBEsol": -10.3}, "core's_part_of_a_in_HSE06_MHz": 6.66, "axial_b_MHz": {"HSE06": -11.2, "DD-PBE0": -11.2, "r²SCAN": -11.0, "PBEsol": -11.1}, "principal_values_in_HSE06_MHz": [-38.8, -6.62, -3.97], "axis_of_b_in_HSE06": "0.79 -0.05 -0.62", "quadrupole_coupling_eQVzz/h_MHz": {"HSE06": -7.75, "DD-PBE0": -7.82, "r²SCAN": -7.71, "PBEsol": -7.33}, "η_in_HSE06": 0.53}, {"nucleus": "¹⁷O", "count": 1, "place_Å": "0.75 -2.26 -0.05", "from_the_nearest_atom_with_the_most_spin_Å": 1.46, "neighbours": "1 C at 1.46 Å and 3 Al at 1.88 to 2.07 Å", "spin_on_each_atom": {"HSE06": 0.052, "DD-PBE0": 0.051, "r²SCAN": 0.053, "PBEsol": 0.054}, "spin_in_its_sphere_in_HSE06": {"s": 0.002, "p": 0.026}, "isotropic_a_MHz": {"HSE06": -16.8, "DD-PBE0": -17.3, "r²SCAN": -26.7, "PBEsol": -11.7}, "core's_part_of_a_in_HSE06_MHz": 5.13, "axial_b_MHz": {"HSE06": -9.18, "DD-PBE0": -9.24, "r²SCAN": -9.02, "PBEsol": -9.05}, "principal_values_in_HSE06_MHz": [-35.2, -8.42, -6.86], "axis_of_b_in_HSE06": "-0.68 0.27 0.69", "quadrupole_coupling_eQVzz/h_MHz": {"HSE06": -6.26, "DD-PBE0": -6.31, "r²SCAN": -6.2, "PBEsol": -5.94}, "η_in_HSE06": 0.55}, {"nucleus": "¹⁷O", "count": 1, "place_Å": "1.76 -0.96 -2.25", "from_the_nearest_atom_with_the_most_spin_Å": 2.39, "neighbours": "4 Al at 1.85 to 1.99 Å", "spin_on_each_atom": {"HSE06": 0.031, "DD-PBE0": 0.031, "r²SCAN": 0.032, "PBEsol": 0.033}, "spin_in_its_sphere_in_HSE06": {"s": 0.002, "p": 0.022}, "isotropic_a_MHz": {"HSE06": -21.4, "DD-PBE0": -21.9, "r²SCAN": -22.7, "PBEsol": -19.6}, "core's_part_of_a_in_HSE06_MHz": 3.7, "axial_b_MHz": {"HSE06": -5.2, "DD-PBE0": -5.15, "r²SCAN": -5.42, "PBEsol": -5.27}, "principal_values_in_HSE06_MHz": [-31.8, -16.4, -16.1], "axis_of_b_in_HSE06": "0.80 0.14 -0.58", "quadrupole_coupling_eQVzz/h_MHz": {"HSE06": 2.57, "DD-PBE0": 2.59, "r²SCAN": 2.51, "PBEsol": 2.41}, "η_in_HSE06": 0.3}, {"nucleus": "²⁷Al", "count": 1, "place_Å": "-0.08 -0.83 -2.42", "from_the_nearest_atom_with_the_most_spin_Å": 2.04, "neighbours": "3 O at 1.77 to 1.86 Å and 1 C at 2.04 Å", "spin_on_each_atom": {"HSE06": 0.013, "DD-PBE0": 0.013, "r²SCAN": 0.011, "PBEsol": 0.015}, "spin_in_its_sphere_in_HSE06": {"s": 0.003, "p": 0.004, "d": 0.003}, "isotropic_a_MHz": {"HSE06": 23.2, "DD-PBE0": 21.8, "r²SCAN": 18.2, "PBEsol": 29.3}, "axial_b_MHz": {"HSE06": 3.74, "DD-PBE0": 3.74, "r²SCAN": 3.36, "PBEsol": 3.63}, "principal_values_in_HSE06_MHz": [30.7, 19.8, 19.1], "axis_of_b_in_HSE06": "0.35 -0.09 0.93", "quadrupole_coupling_eQVzz/h_MHz": {"HSE06": 6.24, "DD-PBE0": 6.27, "r²SCAN": 5.98, "PBEsol": 5.93}, "η_in_HSE06": 0.96}], "agreement_between_methods": {"about": "Each is against HSE06. The overlap is 1 − Σ|s − s′|/Σ(|s| + |s′|) over all atoms, and is 1 where their spins are the same. The counts and the mean are over the shells above that have a principal value of 5 MHz or more in HSE06, and the mean is of the changes' sizes, in the principal value whose axis lies nearest to that of HSE06's largest.", "DD-PBE0": {"overlap_of_the_atoms'_spins": 0.99, "shells_with_the_same_sign_of_a": "7 of 7", "same_strongest_shell": true, "mean_change_in_the_largest_principal_value_percent": 2}, "r²SCAN": {"overlap_of_the_atoms'_spins": 0.99, "shells_with_the_same_sign_of_a": "7 of 7", "same_strongest_shell": true, "mean_change_in_the_largest_principal_value_percent": 14}, "PBEsol": {"overlap_of_the_atoms'_spins": 0.96, "shells_with_the_same_sign_of_a": "7 of 7", "same_strongest_shell": true, "mean_change_in_the_largest_principal_value_percent": 13}}, "host_crystal": {"space_group": "R-3c", "primitive_cell_Å": ["-4.7596 0.0000 0.0000", "2.3798 -4.1219 0.0000", "-2.3798 1.3740 4.3321"], "supercell_matrix": [[-2, -3, -1], [0, 2, -1], [3, 0, -1]], "nearest_image_Å": 12.7}, "run_times": ["a rough start in PBEsol or PBEsol+U, an HSE06 relaxation, and the couplings in HSE06 and then in the three other methods, in VASP (190 atoms): 3,527 s on 16 vCPUs (AMD EPYC)."]}